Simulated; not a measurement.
{"formula": "Ca2Si", "space_group": "Pnma", "property": "point defect", "of": {"defect": "Pr on Ca's site", "site": ["Ca", "4c", 0.1537, 0.25, 0.5751]}, "method": {"name": "r²SCAN supercell at one k-point, searched from several starting structures in PBEsol, corrected for its size, and set against HSE06's band edges, with the 4f electrons of Pr held in the core, as many as Pr³⁺ has", "program": "VASP 6.6.1, with our DFT code for the band edges and the permittivity, and pydefect 0.10.1 for the correction", "known_error": "This sort of defect wasn't checked systematically, but donors' levels deeper than 0.1 eV were 0.4 eV from measured ones on average, and anion vacancies' 0.6 eV; any level at which the 4f shell of Pr gains or loses an electron is missing, and so is any charge that needs one; formation energies were 0.5 eV off for Schottky and Frenkel pairs, nearly all in halides, and a like calculation of neutral oxygen vacancies was 0.8 eV off."}, "notes": ["Only the nearest neighbours are listed, so longer bonds may be left out."], "caution": "Some of these results are doubtful; see the notes after them.", "values": {"host_band_gap_eV": 0.71, "stable_charges": [1, 0], "further_charges_may_be_stable": true, "transition_levels": [{"charges": "+1/0", "above_valence_band_eV": 0.7, "below_conduction_band_eV": 0.01, "kind": "shallow donor"}], "formation_energy_with_fermi_level_at_valence_band_top_eV": {"+1": -0.2, "0": 0.51}, "formation_energy_with_fermi_level_in_mid_gap_eV": 0.16, "growth_for_these_energies": {"favours_the_defect": "most", "chemical_potentials_from_elements_at_0_K_eV": {"Pr": -0.19, "Ca": 0.0}, "in_equilibrium_with": ["elemental Ca", "solid CaPr₂Si₂ (structure by analogy)"]}}, "structure": {"cell": {"a": 7.619, "b": 4.815, "c": 9.007}, "sites": [["Ca", "4c", 0.0194, 0.25, 0.1776], ["Ca", "4c", 0.1537, 0.25, 0.5751], ["Si", "4c", 0.2534, 0.25, 0.8958]], "relaxed_in": "r²SCAN", "starting_structure": "a calculated one from the Materials Project"}, "ground_state": {"method": "r²SCAN", "program": "our DFT code", "energy_above_hull_meV_per_atom": 0, "magnetic_order": "none"}, "notes_on_the_results": {"notes": ["Charges from +1 to −1 were calculated, in a supercell of 48 atoms whose images lie 11.8 Å apart. There, at one mean-value k-point, away from Γ, VASP relaxed nine defect structures with PBEsol, and then, with r²SCAN, the best at each charge that the defect held. A relaxation stops, often at its first step in the second functional, once it is predicted to gain under 4 meV more in the first or 8 meV in the second, and that gain is counted. One that runs out of steps may have up to 50 meV left. The size correction (after Kumagai and Oba) uses a static permittivity of 23 to 27 by axis, from our DFT code's perturbation theory with r²SCAN. That functional gives this crystal a direct gap of only 0.54 eV, so the permittivity is a rough one, from a coarse k-mesh that avoids the points of high symmetry. Of two sites it is on the one that is lowest at a charge of +1, by 0.04 eV in PBEsol. Its other charges were started only there, and on another site its levels may differ.", "Aligned by the mean electrostatic potential, HSE06's valence-band top lies 0.10 eV below r²SCAN's, and its conduction-band bottom 0.07 eV above r²SCAN's, whose gap is 0.54 eV with the supercell's settings. Unless it is said below, a deep level stays put while those edges move, so its depth changes by that edge's shift.", "The level (+1/0) is shallow: no deeper state of its electron was found by a search that began in PBEsol, and a hydrogen-like model with a calculated band mass of 0.3 free-electron masses binds it by under 0.01 eV.", "At a charge of +1, it has 4 Si at 2.96 to 3.00 Å and 7 Ca at 3.57 to 3.69 Å, where Ca had 4 Si at 2.98 to 3.06 Å and 7 Ca at 3.54 to 3.62 Å.", "The 4f electrons of Pr are held in the core, so any band edge, level or trapping that they would bring is left out. At a charge of −1 the extra electrons spread widely from each of the search's usual starting structures that settled in PBEsol, whose conduction band lies too low. So four distorted starting structures were relaxed again at a k-point where that band lies 0.26 eV higher. None gave a settled structure with those electrons localised in the gap. A DX centre isn't ruled out.", "With the Fermi level less than 0.20 eV above the valence-band top its energy is below zero, so it would form until it had pushed the Fermi level back.", "The remaining notes are on the crystal's structure and ground state.", "At its size, the gap in r²SCAN is typically 20 to 40% too narrow, by our tests, and can be under half the real one."]}, "run_times": {"this_property": ["Our DFT code, r²SCAN single point (12 atoms, 45 k-points): 7 s on 4 vCPUs (AMD EPYC).", "Our DFT code, HSE06 single point with band energies (12 atoms, 54 k-points, bands at 2 k-points): 88 s on 16 vCPUs (AMD EPYC).", "Our DFT code, r²SCAN single point with band energies (12 atoms, 72 k-points, bands at 4 k-points): 14 s on 4 vCPUs (AMD EPYC).", "Our DFT code, r²SCAN DFPT permittivity and Born charges with their ground state (12 atoms, 45 k-points): 2.3 min on 16 vCPUs (AMD EPYC).", "Our DFT code, r²SCAN DFPT Γ-point phonons with their ground state (12 atoms, 45 k-points): 6.8 min on 16 vCPUs (AMD EPYC).", "pydefect, finite-size charge corrections, 8 runs: 2 to 3 s each on 4 vCPUs (AMD EPYC), summing to 18 s.", "Its runs, timed or not, include those on the perfect crystal, and any on an element, but not those behind its hull of competing phases."]}}